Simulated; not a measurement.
{"material": "GaSe-type Ga₂SSe (Se–Ga–Ga–S from the bottom) on ZrS₂, antiparallel", "series": ["One layer on ZrS₂, antiparallel, on a common lattice: the upper layer changes", "GaSe-type Ga₂SSe (Se–Ga–Ga–S from the bottom) on one layer, antiparallel, on a common lattice: the lower layer changes"], "method": "Plane-wave PAW DFT in VASP, with static nuclei and a dipole correction, for a free-standing stack. It's relaxed in r²SCAN+rVV10 at 480 eV and 12×12 k-points, and again in each of rev-vdW-DF2, optB86b-vdW and LDA, on that method's own lattice. The layers are strained to one lattice, at which their tensions cancel, so there is no moiré. HSE06-D3(BJ) gives single points on the r²SCAN+rVV10 structures, at 350 eV and 9×9 k-points. Levels are generalised Kohn–Sham ones, on the mesh and the lines of symmetry, or for HSE06 on its mesh and at the main method's edges and valleys. Spin–orbit coupling is left out unless it's named, and starts with spin were tried in r²SCAN+rVV10. Each layer's type of structure is assumed, and it may never have been made in that form. The whole upper layer is shifted along the cell's long diagonal, and at each shift only its mean place in the plane is held. Each stacking keeps its symmetry, which in the hollows is threefold. Barriers and stresses are read from a Fourier series through those energies and slopes. Real bilayers switch by moving their walls, so the barrier gives no coercive field. The FFT grids are set by hand, so that compared runs share them, and VASP warns wherever one is under its accurate size.", "definitions": "In the eclipsed stacking the facing anions lie over each other, and the hollow ones are a third and two thirds of the cell's long diagonal from it. A stacking's letters are its planes' sites from the bottom, with capitals for the anions and a space between layers. Two layers are parallel if the sites run the same way from the first plane of each to its second. The binding energy is against the layers alone on the same lattice, per area of one interface, and a spacing is between the facing planes of atoms. The potential's step is the electrostatic potential in the vacuum above less that below, and so is positive where the dipole points up. An electron's vacuum level is that much higher below than above. The polarisation is the dipole per area, which is ε₀ times the step. The moved electrons are those that cross the middle of a gap as the layers are put together.", "known_errors": ["Against measurements, r²SCAN+rVV10's mean absolute error, as a share of their mean, is 16% for the steps of BN's and four dichalcogenides' parallel stacks of 2 to 6 layers (chiefly Wang et al., arXiv:2108.07659, and Cao et al., arXiv:2407.20303; 14 values, mostly too low; 18% in changes between like cases, with 13 of 16 the right way; mark met); 2.8% for a BN bilayer's steps up to 1.7 GPa (arXiv:2609.30491; 5 values, mostly too high; 13% in changes between like cases, with 10 of 10 the right way; mark met); 6% for the splittings at K between the layers of WSe₂ (2 values; 36% in changes between like cases, with 1 of 1 the right way; mark met); 7% for bilayers' shear modes (10 values, mostly too low; 29% in changes between like cases, with 4 of 4 the right way; mark met); 6% for their breathing modes (7 values, mostly too low; 48% in changes between like cases, with 5 of 5 the right way; mark met); 51% for a shear wall's width in WS₂ (Weston et al., arXiv:1911.12664, who don't define it; 1 value, too high; mark missed); 0.3% for hexagonal layers' lattice constants, against their bulk crystals' (11 values, mostly too high; 2.2% in changes between like cases, with 53 of 53 the right way; mark met); 1.6% for the distances between layers' middles, against their bulk crystals' (13 values, mostly too high; 3.4% in changes between like cases, with 67 of 67 the right way; mark met). The marks are our own, and were set beforehand.", "Barriers and binding energies weren't checked against measurements. In an early sample of these bilayers, the bridge's energy differs from the RPA's by 6% (40 cases, and 30% at worst) in r²SCAN+rVV10, and by 77% (40 cases, mostly above, and 124% at worst) in HSE06-D3(BJ). Neither the RPA nor HSE06-D3(BJ) has its own spacings, on which that energy depends steeply.", "The LDA has no long-range dispersion. Its binding energies in an early sample of bilayers differ from r²SCAN+rVV10's by 34% (144 cases, mostly below, and 50% at worst).", "In an early sample, Quantum ESPRESSO differs from VASP by 7% (47 cases, mostly below, and at worst −9.9 against +1.9 mV) in the step, and 11% (56 cases, mostly below, and 18% at worst) in the bridge's energy. Each such percentage is the sum of the differences' sizes over the sum of the values'. A later case can differ by more than the sample's worst.", "A Janus layer's own step differs between the codes through Quantum ESPRESSO's potentials, which were made for PBE. In one MoSSe layer its step is 11% under VASP's with PseudoDojo's and 5% over with SG15's, while harder potentials move VASP's by under 2%.", "Band edges and gaps weren't checked against measurements. These methods' gaps, HSE06's included, are usually under a free layer's quasiparticle gap."], "layers_from_the_bottom": [{"layer": "ZrS₂", "structure": "octahedral (T)", "r²SCAN+rVV10": {"own_lattice_constant_A": 3.677, "strain_percent": -0.18, "size_of_its_own_step_V": 0.0}}, {"layer": "GaSe-type Ga₂SSe (Se–Ga–Ga–S from the bottom)", "structure": "of GaSe's type", "r²SCAN+rVV10": {"own_lattice_constant_A": 3.664, "strain_percent": 0.16, "size_of_its_own_step_V": 0.215}}], "symmetry": "The two hollow stackings aren't related by symmetry, so they can differ in energy, and their dipoles needn't be opposite.", "lattice_constant_A": {"r²SCAN+rVV10": 3.67, "rev-vdW-DF2": 3.676, "optB86b-vdW": 3.669, "LDA": 3.614}, "binding_energy_in_the_lower_hollow_meV_per_A2": {"r²SCAN+rVV10": 16.42, "LDA": 11.47}, "stackings": {"first hollow": {"sites": "AbC AccA", "spacing_A": {"r²SCAN+rVV10": 3.144, "rev-vdW-DF2": 3.066, "optB86b-vdW": 3.067, "LDA": 2.919}, "potential's_step_mV": {"r²SCAN+rVV10": -141.8, "rev-vdW-DF2": -156.1, "optB86b-vdW": -155.5, "LDA": -77.7, "HSE06-D3(BJ)": -178.0}, "upward_force_left_on_the_upper_layer_eV_per_A_per_cell": {"HSE06-D3(BJ)": -0.097}, "electrons_moved_up_1e12_per_cm2": {"r²SCAN+rVV10": [-2.26]}, "shear_mode_of_rigid_layers_per_cm": {"r²SCAN+rVV10": 17.0, "rev-vdW-DF2": 17.0, "optB86b-vdW": 17.1, "LDA": 18.4}, "breathing_mode_of_rigid_layers_per_cm": {"r²SCAN+rVV10": 34.1, "rev-vdW-DF2": 34.9, "optB86b-vdW": 34.9, "LDA": 37.7}, "gap_eV": {"r²SCAN+rVV10": 0.821, "rev-vdW-DF2": 0.612, "rev-vdW-DF2 with spin–orbit coupling": 0.592, "optB86b-vdW": 0.616, "LDA": 0.508, "HSE06": 1.261}, "valence_and_conduction_edges_against_the_vacuum_above_eV": {"r²SCAN+rVV10": [-6.272, -5.451], "rev-vdW-DF2": [-6.253, -5.641], "rev-vdW-DF2 with spin–orbit coupling": [-6.234, -5.642], "optB86b-vdW": [-6.224, -5.608], "LDA": [-6.163, -5.655], "HSE06": [-6.556, -5.295]}, "their_places": {"r²SCAN+rVV10": ["0.21 of the way from Γ to K, with 9% and 91% on the layers from the bottom", "M, with 99% and 1% on the layers from the bottom"], "rev-vdW-DF2 with spin–orbit coupling": ["0.21 of the way from Γ to K, with 11% and 89% on the layers from the bottom", "M, with 99% and 1% on the layers from the bottom"], "HSE06": ["0.21 of the way from Γ to K, with 9% and 91% on the layers from the bottom", "M, with 99% and 1% on the layers from the bottom"]}}, "second hollow": {"sites": "AbC BaaB", "energy_over_the_first_hollow_meV_per_cell": {"r²SCAN+rVV10": 14.45, "optB86b-vdW": 16.59, "LDA": 25.37, "HSE06-D3(BJ)": 19.35}, "spacing_A": {"r²SCAN+rVV10": 3.229, "rev-vdW-DF2": 3.152, "optB86b-vdW": 3.157, "LDA": 3.04}, "potential's_step_mV": {"r²SCAN+rVV10": -208.3, "rev-vdW-DF2": -242.0, "optB86b-vdW": -242.0, "LDA": -195.5, "HSE06-D3(BJ)": -231.0}, "upward_force_left_on_the_upper_layer_eV_per_A_per_cell": {"HSE06-D3(BJ)": -0.096}, "electrons_moved_up_1e12_per_cm2": {"r²SCAN+rVV10": [-0.45]}, "shear_mode_of_rigid_layers_per_cm": {"r²SCAN+rVV10": 12.7, "rev-vdW-DF2": 12.2, "optB86b-vdW": 12.3, "LDA": 10.7}, "breathing_mode_of_rigid_layers_per_cm": {"r²SCAN+rVV10": 31.6, "rev-vdW-DF2": 32.4, "optB86b-vdW": 32.3, "LDA": 32.5}, "gap_eV": {"r²SCAN+rVV10": 0.773, "rev-vdW-DF2": 0.55, "rev-vdW-DF2 with spin–orbit coupling": 0.527, "optB86b-vdW": 0.554, "LDA": 0.437, "HSE06": 1.228}, "valence_and_conduction_edges_against_the_vacuum_above_eV": {"r²SCAN+rVV10": [-6.288, -5.515], "rev-vdW-DF2": [-6.271, -5.721], "rev-vdW-DF2 with spin–orbit coupling": [-6.25, -5.723], "optB86b-vdW": [-6.243, -5.689], "LDA": [-6.2, -5.763], "HSE06": [-6.573, -5.345]}, "their_places": {"r²SCAN+rVV10": ["0.21 of the way from Γ to K, with 8% and 92% on the layers from the bottom", "M, with 99% and 1% on the layers from the bottom"], "rev-vdW-DF2 with spin–orbit coupling": ["0.21 of the way from Γ to K, with 10% and 90% on the layers from the bottom", "M, with 99% and 1% on the layers from the bottom"], "HSE06": ["0.21 of the way from Γ to K, with 8% and 92% on the layers from the bottom", "M, with 99% and 1% on the layers from the bottom"]}}, "bridge": {"sites": "midway between the hollows", "energy_over_the_first_hollow_meV_per_cell": {"r²SCAN+rVV10": 19.11, "LDA": 24.03, "HSE06-D3(BJ)": 28.17}, "spacing_A": {"r²SCAN+rVV10": 3.275, "LDA": 3.065}, "potential's_step_mV": {"r²SCAN+rVV10": -151.1, "LDA": -92.9, "HSE06-D3(BJ)": -184.6}, "upward_force_left_on_the_upper_layer_eV_per_A_per_cell": {"HSE06-D3(BJ)": -0.094}}, "eclipsed": {"sites": "AbC CbbC", "energy_over_the_first_hollow_meV_per_cell": {"r²SCAN+rVV10": 68.55, "optB86b-vdW": 69.15, "LDA": 62.91, "HSE06-D3(BJ)": 106.27}, "spacing_A": {"r²SCAN+rVV10": 3.716, "rev-vdW-DF2": 3.603, "optB86b-vdW": 3.604, "LDA": 3.507}, "potential's_step_mV": {"r²SCAN+rVV10": -65.0, "rev-vdW-DF2": -46.5, "optB86b-vdW": -50.0, "LDA": 63.5, "HSE06-D3(BJ)": -111.3}, "upward_force_left_on_the_upper_layer_eV_per_A_per_cell": {"HSE06-D3(BJ)": -0.086}}}, "sliding_between_the_hollows": {"change_in_the_step_from_the_first_to_the_second_mV": {"r²SCAN+rVV10": -66.5, "rev-vdW-DF2": -85.9, "optB86b-vdW": -86.5, "LDA": -117.8, "HSE06-D3(BJ)": -53.1}, "half_the_change_in_polarisation_pC_per_m": {"r²SCAN+rVV10": 0.294, "rev-vdW-DF2": 0.38, "optB86b-vdW": 0.383, "LDA": 0.522, "HSE06-D3(BJ)": 0.235}, "methods_agree_on_that_change's_sign": "yes", "methods_agree_on_the_lower_hollow": "yes", "barrier_from_the_lower_hollow_meV_per_cell": {"r²SCAN+rVV10": 20.25, "LDA": 27.61}, "barrier_from_the_lower_hollow_meV_per_A2": {"r²SCAN+rVV10": 1.736, "LDA": 2.441}, "barrier_from_the_higher_hollow_meV_per_cell": {"r²SCAN+rVV10": 5.8, "LDA": 2.24}, "largest_shear_stress_out_of_the_lower_hollow_MPa": {"r²SCAN+rVV10": 338.0, "optB86b-vdW": 363.0, "LDA": 439.0}}, "r²SCAN+rVV10_along_the_long_diagonal": {"shift_from_the_eclipsed_stacking_A": [0.0, 1.059, 2.119, 2.649, 3.178, 3.708, 4.238, 5.297], "energy_meV_per_cell": [68.55, 42.65, 0.0, 9.12, 19.11, 18.64, 14.45, 45.36], "spacing_A": [3.716, 3.466, 3.144, 3.206, 3.275, 3.264, 3.229, 3.489], "potential's_step_mV": [-65.0, -88.0, -141.8, -137.7, -151.1, -184.5, -208.3, -106.8]}, "r²SCAN+rVV10_structure_in_the_first_hollow": {"cell_A": [[3.1784, -1.835, 0.0], [3.1784, 1.835, 0.0], [0.0, 0.0, 25.0]], "fractional_positions": {"S": "0.0000 0.0000 0.2854; 0.6667 0.6667 0.4011; 0.0000 0.0000 0.7136", "Zr": "0.3333 0.3333 0.3432", "Se": "0.0000 0.0000 0.5269", "Ga": "0.6667 0.6667 0.5748; 0.6667 0.6667 0.6722"}}, "run_times": ["r²SCAN+rVV10 relaxation in VASP, 10 runs (3 to 4 atoms): 58 to 804 s each on 8 vCPUs (AMD EPYC, Intel Xeon).", "r²SCAN+rVV10 relaxation in VASP, 10 runs (4 to 7 atoms): 370 to 1,733 s each on 16 vCPUs (AMD EPYC, Intel Xeon).", "r²SCAN+rVV10 single point and bands in VASP, 2 runs (7 atoms): 200 to 348 s each on 32 vCPUs (AMD EPYC, Intel Xeon).", "r²SCAN+rVV10 single points in VASP, 2 runs (7 atoms): 894 to 1,120 s each on 16 vCPUs (AMD EPYC).", "rev-vdW-DF2 relaxation in VASP, 13 runs (3 to 7 atoms): 40 to 485 s each on 8 vCPUs (AMD EPYC, Intel Xeon).", "rev-vdW-DF2 relaxation in VASP, 5 runs (7 atoms): 299 to 517 s each on 16 vCPUs (AMD EPYC, Intel Xeon).", "rev-vdW-DF2 single point and bands in VASP, 2 runs (7 atoms): 285 to 306 s each on 16 vCPUs (AMD EPYC).", "rev-vdW-DF2 single point and bands with spin–orbit coupling in VASP, 2 runs (7 atoms): 815 to 1,461 s each on 32 vCPUs (AMD EPYC).", "rev-vdW-DF2 single points in VASP, 2 runs (7 atoms): 409 to 496 s each on 8 vCPUs (AMD EPYC).", "optB86b-vdW relaxation in VASP, 13 runs (3 to 7 atoms): 43 to 491 s each on 8 vCPUs (AMD EPYC, Intel Xeon).", "optB86b-vdW relaxation in VASP, 5 runs (7 atoms): 318 to 537 s each on 16 vCPUs (AMD EPYC).", "optB86b-vdW single point and bands in VASP, 2 runs (7 atoms): 136 to 158 s each on 16 vCPUs (AMD EPYC).", "optB86b-vdW single points in VASP, 2 runs (7 atoms): 550 to 614 s each on 8 vCPUs (AMD EPYC).", "LDA relaxation in VASP, 13 runs (3 to 7 atoms): 20 to 259 s each on 8 vCPUs (AMD EPYC, Intel Xeon).", "LDA relaxation in VASP, 5 runs (7 atoms): 299 to 725 s each on 16 vCPUs (AMD EPYC, Intel Xeon).", "LDA single point and bands in VASP, 2 runs (7 atoms): 242 to 299 s each on 16 vCPUs (AMD EPYC).", "LDA single points in VASP, 2 runs (7 atoms): 391 to 481 s each on 8 vCPUs (AMD EPYC, Intel Xeon).", "HSE06-D3(BJ) single point in VASP, 4 runs (7 atoms): 1,357 to 3,723 s each on 32 vCPUs (AMD EPYC).", "r²SCAN+rVV10 single points with spin in VASP, 2 runs (7 atoms): 484 to 542 s each on 16 vCPUs (AMD EPYC, Intel Xeon).", "r²SCAN+rVV10 single points of the layers, together and alone, in VASP, 2 runs (7 atoms): 301 to 310 s each on 16 vCPUs (AMD EPYC).", "r²SCAN+rVV10 relaxation in VASP (7 atoms): 582 s on 32 vCPUs (AMD EPYC)."]}